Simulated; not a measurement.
{"material": "HfO2 with Y on 9.38% of the cation sites and V on 9.38% of the cation sites, stress-free", "series": ["Fluorite oxides with 3 Y on cation sites and 3 V on cation sites, in a cell of 32 formula units, stress-free: the host changes", "HfO2 with 3 X on cation sites and 3 V on cation sites, in a cell of 32 formula units, stress-free: the element X changes", "HfO2 with n Y on cation sites and n V on cation sites, in a cell of 32 formula units, stress-free: the number n changes"], "method": "Plane-wave PAW DFT in our DFT code, with static nuclei, in a neutral periodic cell of 32 formula units, Hf26Y3V3O64. Structures were searched with the learned potential PET-MAD, which also proposed the steps, and relaxed on r²SCAN+rVV10's forces at the k-point (¼, ¼, ¼). Values in r²SCAN, PBEsol and LDA are each relaxed again in that functional, on its own lattice, and HSE06's are single points on the r²SCAN+rVV10 structures. Energies, gaps and charges are taken on four k-points that include Γ, after a search for lower electronic states, which also tries spin in the main method, and in the others if the gap is narrow. A gap is between the last filled and the first empty level there, a defect's included. The smooth cutoff is centred at 570 eV, or 510 eV in HSE06. The cell's edges are free and its angles held. The polar phase's long axis is a, its polar and spacer layers alternate along b, and its polar axis is c. Space groups are those of the pure oxides. The starting state was tested for a plateau by relaxing its atoms further, towards 0.001 eV/Å, and then its cell if they moved, and any fall of over 0.5 meV per formula unit was kept. The reversed states and any minimum on a route weren't tested so. The cations are in one fixed quasi-random arrangement. Coordinations are Hoppe's effective ones, with their weighted bond lengths. The dopants' and vacancies' sites aren't searched again in the reversed state, so it can differ in energy. Uniform reversal is a climbing elastic band on which the rows of anions along c are held in step, as is the ions' net shift along a and b. The atoms are otherwise free. A barrier is its top over the starting state. That top wasn't tested for a second unstable direction, so a lower way may lie beside it. The polarisation is half the charge that a reversal moves along c, by Berry phases. Those phases, and the images' and the reversed state's energies, are at (¼, ¼, ¼). The steepest slope is the field along c at which the band's own path would run downhill throughout. Nothing is relaxed in a field, so it only estimates the intrinsic coercive field. Real films switch by nuclei and moving walls, at lower fields. The free path holds no atoms, and its barrier depends on the cell's size. It was searched with PET-MAD, on which its way between the saddles rests. The other methods have only the saddle that is highest in the main one.", "known_errors": ["The checks against measurements give mean differences, for r²SCAN+rVV10 unless another method is named. Our marks were set beforehand. A value's is in brackets, and changes between compositions or stresses have to be within 50% of their size, with 80% going the right way.", "The polarisation by the tetragonal route, against spontaneous ones inferred from Y-doped HfO2 films: 12% off on 3 values (mark 20%). This met our marks.", "That polarisation, against √3 times the remanent one of (111) HfO2 films with Ce, Y or Zr: 2.1 times as large on 5 values (mark 20%); the changes are 46% off; 2 of 2 go the right way. This missed our marks. A remanent value counts only the part of a film that is polar and switches.", "The steepest slope of a uniform reversal's energy against its polarisation, on the route where it's least, against the coercive fields along c of (111) HfO2 films with Ce, Y or Zr: 7.7 times as large on 5 values (mark 50%). This missed our marks. Films switch by nuclei and moving walls.", "Barriers have no measured values. Other dopants weren't checked, nor the effects of vacancies or strain.", "VASP's r²SCAN+rVV10 differs by 4% on 22 barriers (of 74 meV per formula unit on average).", "In undoped crystals, on 24 barriers (of 106 meV per formula unit on average), the differences from the RPA are 5% for r²SCAN+rVV10, 7% for r²SCAN, 5% for PBEsol, 9% for LDA and 12% for HSE06.", "The free path is searched twice, the second time harder, and the lower sound one is kept. ", "Our DFT code warns that the Berry phases' mesh is coarse, but 2×2×4 k-points changed 15 polarisations by 0.3% at most.", "Another quasi-random arrangement of the dopants changed 48 uniform barriers by 11% on average, and 37 meV per formula unit at most."], "doubts": ["Some of these results are doubtful; see the notes after them."], "starting_state": {"r²SCAN+rVV10": {"a_b_c_A": [5.301, 5.017, 5.068], "volume_per_cation_site_A3": 33.7, "by_element": {"Y": {"coordination": 6.6, "bond_A": 2.262, "bader_charge_e": 2.25}, "Hf": {"coordination": 6.3, "bond_A": 2.115, "bader_charge_e": 2.73}, "V": {"coordination": 4.7, "bond_A": 1.835, "bader_charge_e": 2.37}, "O": {"coordination": 3.0, "bond_A": 2.077, "bader_charge_e": -1.32}}, "mean_anion_shifts_from_fluorite_A": {"tetragonal_along_a": 0.391, "polar_along_c": 0.206, "antipolar_along_c": 0.255}}, "gap_eV": {"r²SCAN+rVV10": 2.21, "HSE06": 3.38}}, "uniform_reversal": {"by the tetragonal structure": {"motion": "The threefold oxygens go back through their fluorite sites, and the same layers end polar.", "barrier_meV_per_formula_unit": {"r²SCAN+rVV10": 45.1, "r²SCAN": 51.3, "PBEsol": 42.9, "LDA": 44.1, "HSE06": 47.8}, "HSE06_along_the_band": {"about": "The r²SCAN+rVV10 top is image 15, where the start is 0. HSE06 was run on each inner image whose r²SCAN+rVV10 energy over the start is positive and exceeds 80% of HSE06's at that top, and its highest counts as its top. Its own path wasn't relaxed.", "energy_by_image_meV_per_formula_unit": {"5": 43.5, "6": 47.8, "7": 47.8, "8": 43.3, "12": 38.8, "13": 43.7, "14": 43.5, "15": 43.5, "16": 39.1, "17": 33.5}}, "polarisation_uC_per_cm2": {"r²SCAN+rVV10": 40.3, "r²SCAN": 35.6, "PBEsol": 41.7, "LDA": 46.7}, "steepest_slope_as_a_field_there_and_back_MV_per_cm": {"r²SCAN+rVV10": [25.4, 15.4], "PBEsol": [20.7, 13.3], "LDA": [18.7, 12.3]}, "reversed_state's_energy_meV_per_formula_unit": {"r²SCAN+rVV10": 8.2, "r²SCAN": 10.1, "PBEsol": 7.4, "LDA": 9.7}, "no_field": "In r²SCAN the band takes another way, or is too irregular for one.", "r²SCAN+rVV10": {"band": "It began as a straight one by the undistorted tetragonal structure, since a band by way of the relaxed tetragonal minimum was higher.", "anions'_mean_travel_against_the_cations_A": 0.437, "effective_charge_of_an_anion_over_that_travel_e": -1.94, "images": {"charge_switched_uC_per_cm2": [0.0, 4.8, 9.6, 14.3, 19.6, 25.2, 30.8, 31.6, 36.2, 39.9, 42.2, 40.8, 40.1, 42.0, 50.6, 50.7, 57.1, 63.0, 67.9, 72.4, 76.4, 80.7], "energy_meV_per_formula_unit": [0.0, 3.7, 12.6, 23.0, 33.4, 41.5, 44.7, 44.7, 40.1, 29.0, 22.2, 27.2, 35.3, 41.4, 44.8, 44.9, 42.8, 37.9, 30.2, 20.8, 12.3, 8.2], "largest_force_left_eV_per_A": 0.08}}, "top": {"r²SCAN+rVV10": {"a_b_c_A": [5.248, 5.062, 5.054], "volume_per_cation_site_A3": 33.56, "by_element": {"Y": {"coordination": 6.5, "bond_A": 2.252, "bader_charge_e": 2.25}, "Hf": {"coordination": 6.3, "bond_A": 2.119, "bader_charge_e": 2.73}, "V": {"coordination": 4.4, "bond_A": 1.808, "bader_charge_e": 2.36}, "O": {"coordination": 2.9, "bond_A": 2.074, "bader_charge_e": -1.33}}, "mean_anion_shifts_from_fluorite_A": {"tetragonal_along_a": 0.327, "polar_along_c": -0.057, "antipolar_along_c": -0.098}}, "gap_eV": {"r²SCAN+rVV10": 2.45, "HSE06": 3.62}}}, "with the layers changing roles": {"motion": "The spacer layers turn polar as the polar ones turn into spacers. Halfway is the Pbcn structure, or the tetragonal one where the antipolar shift vanishes.", "barrier_meV_per_formula_unit": {"r²SCAN+rVV10": 49.5, "r²SCAN": 29.7, "PBEsol": 50.4, "HSE06": 25.3}, "HSE06_along_the_band": {"about": "The r²SCAN+rVV10 top is image 8, where the start is 0. HSE06 was run on each inner image whose r²SCAN+rVV10 energy over the start is positive and exceeds 80% of HSE06's at that top, and its highest counts as its top. Its own path wasn't relaxed.", "energy_by_image_meV_per_formula_unit": {"2": 8.9, "3": 11.6, "4": 7.2, "5": -1.4, "6": -4.2, "7": 6.9, "8": 21.0, "9": 25.3, "10": 22.5, "11": 22.4}}, "another_way": "In r²SCAN+rVV10 this band keeps an antipolar shift halfway, as the Pbcn structure does. A second band to the same state, begun by the tetragonal structure, has a barrier of 42.8 meV per formula unit. So this route's other values aren't for the lowest way to that state. It's also under the other routes' barriers to reversal.", "polarisation_uC_per_cm2": {"r²SCAN+rVV10": 44.0, "r²SCAN": 34.7, "PBEsol": 45.7, "LDA": 51.2}, "steepest_slope_as_a_field_there_and_back_MV_per_cm": {"r²SCAN+rVV10": [9.9, 7.7], "r²SCAN": [9.8, 6.0], "PBEsol": [9.9, 7.5]}, "reversed_state's_energy_meV_per_formula_unit": {"r²SCAN+rVV10": 12.2, "r²SCAN": 13.6, "PBEsol": 11.5, "LDA": 8.2}, "no_field": "In LDA the band takes another way, or is too irregular for one.", "antipolar_shift_near_halfway_A": {"r²SCAN+rVV10": 0.36, "r²SCAN": 0.36, "PBEsol": 0.36, "LDA": 0.32}, "r²SCAN+rVV10": {"anions'_mean_travel_against_the_cations_A": 0.471, "effective_charge_of_an_anion_over_that_travel_e": -1.97, "images": {"charge_switched_uC_per_cm2": [0.0, 8.3, 17.0, 25.2, 32.1, 36.7, 41.4, 45.5, 52.4, 60.0, 69.2, 79.2, 88.1], "energy_meV_per_formula_unit": [0.0, 8.9, 26.9, 39.0, 42.3, 40.5, 40.0, 44.8, 49.3, 44.9, 31.2, 19.2, 12.2], "largest_force_left_eV_per_A": 0.05}}, "top": {"r²SCAN+rVV10": {"a_b_c_A": [5.513, 4.985, 5.112], "volume_per_cation_site_A3": 35.13, "by_element": {"Y": {"coordination": 5.9, "bond_A": 2.23, "bader_charge_e": 2.25}, "Hf": {"coordination": 5.7, "bond_A": 2.08, "bader_charge_e": 2.73}, "V": {"coordination": 4.8, "bond_A": 1.832, "bader_charge_e": 2.38}, "O": {"coordination": 2.7, "bond_A": 2.045, "bader_charge_e": -1.33}}, "mean_anion_shifts_from_fluorite_A": {"tetragonal_along_a": 0.493, "polar_along_c": -0.08, "antipolar_along_c": 0.308}}, "gap_eV": {"r²SCAN+rVV10": 2.46, "HSE06": 3.61}}}, "across the cation planes": {"motion": "The threefold oxygens go on through a plane of cations, by the Pbcm structure. That moves charge the opposite way to the other two routes.", "barrier_meV_per_formula_unit": {"r²SCAN+rVV10": 120.4, "r²SCAN": 140.9, "PBEsol": 119.8, "LDA": 108.2, "HSE06": 159.7}, "polarisation_uC_per_cm2": {"r²SCAN+rVV10": 80.2, "r²SCAN": 83.6, "PBEsol": 79.1, "LDA": 76.8}, "steepest_slope_as_a_field_there_and_back_MV_per_cm": {"r²SCAN+rVV10": [14.5, 14.3], "r²SCAN": [16.2, 15.7], "PBEsol": [14.0, 13.8], "LDA": [13.4, 11.2]}, "reversed_state's_energy_meV_per_formula_unit": {"r²SCAN+rVV10": 8.3, "r²SCAN": 10.2, "PBEsol": 7.6, "LDA": 9.9}, "r²SCAN+rVV10": {"anions'_mean_travel_against_the_cations_A": 0.83, "effective_charge_of_an_anion_over_that_travel_e": -2.03, "images": {"charge_switched_uC_per_cm2": [0.0, 5.2, 13.4, 23.7, 36.2, 49.9, 65.9, 79.9, 102.8, 119.8, 132.1, 142.3, 154.2, 160.3], "energy_meV_per_formula_unit": [0.0, 6.1, 17.7, 41.4, 70.4, 94.8, 113.9, 120.0, 103.5, 77.6, 57.8, 43.6, 22.8, 8.3], "largest_force_left_eV_per_A": 0.08}}, "top": {"r²SCAN+rVV10": {"a_b_c_A": [5.233, 4.961, 5.002], "volume_per_cation_site_A3": 32.46, "by_element": {"Y": {"coordination": 6.7, "bond_A": 2.273, "bader_charge_e": 2.24}, "Hf": {"coordination": 6.3, "bond_A": 2.119, "bader_charge_e": 2.71}, "V": {"coordination": 5.2, "bond_A": 1.866, "bader_charge_e": 2.34}, "O": {"coordination": 3.0, "bond_A": 2.078, "bader_charge_e": -1.32}}, "mean_anion_shifts_from_fluorite_A": {"tetragonal_along_a": 0.363, "polar_along_c": 0.614, "antipolar_along_c": 0.615}}, "gap_eV": {"r²SCAN+rVV10": 2.06, "HSE06": 3.2}}}}, "easiest_uniform_route": {"r²SCAN+rVV10": "with the layers changing roles", "r²SCAN": "with the layers changing roles", "note": "r²SCAN+rVV10 counts the second band with the layers changing roles. The other methods have only the first bands."}, "lowest_free_path_found": {"search": "PET-MAD relaxed 14 paths, towards 3 reversed states. The one that was kept, by its r²SCAN+rVV10 top, began as the route by the tetragonal structure, taken as a moving front. It has 5 high summits in PET-MAD, of which r²SCAN+rVV10 refined 2. No path began from the second, lower band with the layers changing roles, which might have led to a lower one.", "barrier_meV_per_formula_unit": {"r²SCAN+rVV10": 23.8, "r²SCAN": 21.3, "PBEsol": 22.6, "LDA": 26.2, "HSE06": 17.9}, "PET-MAD": {"deepest_well_on_the_way_under_both_polar_states_meV_per_formula_unit": 25}, "r²SCAN+rVV10": {"barrier_eV_per_cell": 0.76, "barrier_over_the_lowest_uniform_one": 0.56, "rows_of_oxygen_at_the_top": {"under a fifth of the way": 0, "on their way": 5, "over four fifths of the way": 3}}, "top": {"r²SCAN+rVV10": {"a_b_c_A": [5.296, 5.049, 5.068], "volume_per_cation_site_A3": 33.88, "by_element": {"Y": {"coordination": 6.5, "bond_A": 2.256, "bader_charge_e": 2.25}, "Hf": {"coordination": 6.1, "bond_A": 2.106, "bader_charge_e": 2.73}, "V": {"coordination": 4.6, "bond_A": 1.817, "bader_charge_e": 2.37}, "O": {"coordination": 2.9, "bond_A": 2.069, "bader_charge_e": -1.32}}, "mean_anion_shifts_from_fluorite_A": {"tetragonal_along_a": 0.384, "polar_along_c": -0.116, "antipolar_along_c": -0.162}}, "gap_eV": {"r²SCAN+rVV10": 2.34, "HSE06": 3.52}}}, "changes": {"from": "HfO2, stress-free", "the barrier to uniform reversal by the tetragonal structure, in meV per formula unit": {"r²SCAN+rVV10": -40.5, "r²SCAN": -33.3, "PBEsol": -36.9, "LDA": -34.8, "HSE06": -32.4, "methods_agree_on_the_sign": "yes"}, "the barrier to uniform reversal with the layers changing roles, in meV per formula unit": {"r²SCAN+rVV10": -43.3, "r²SCAN": -35.8, "PBEsol": -39.9, "HSE06": -26.7, "methods_agree_on_the_sign": "yes among these, but there is no value in LDA"}, "the barrier to uniform reversal across the cation planes, in meV per formula unit": {"r²SCAN+rVV10": -47.3, "r²SCAN": -41.1, "PBEsol": -50.7, "LDA": -58.0, "HSE06": -40.4, "methods_agree_on_the_sign": "yes"}, "the barrier on the lowest free path found, in meV per formula unit": {"r²SCAN+rVV10": -37.1, "r²SCAN": -44.1, "PBEsol": -37.4, "LDA": -33.5, "methods_agree_on_the_sign": "yes", "note": "The two paths lead to different reversed states, by different routes, which the methods can rank differently."}, "the polarisation that reverses by the tetragonal structure, in μC/cm²": {"r²SCAN+rVV10": -13.6, "r²SCAN": -16.6, "PBEsol": -12.7, "LDA": -10.2, "methods_agree_on_the_sign": "yes"}, "the polarisation that reverses across the cation planes, in μC/cm²": {"r²SCAN+rVV10": 12.0, "r²SCAN": 14.3, "PBEsol": 11.4, "LDA": 9.4, "methods_agree_on_the_sign": "yes"}}, "r²SCAN+rVV10_structure_at_the_top_by_the_tetragonal_structure": {"cell_A": [[10.495, 0.0, 0.0], [0.0, 10.124, 0.0], [0.0, 0.0, 10.108]], "fractional_positions": {"Y": "0.0005 0.9985 0.0200; 0.4980 0.2500 0.2608; 0.4973 0.5144 0.5255", "Hf": "0.9924 0.0164 0.5136; 0.9929 0.2543 0.2609; 0.0062 0.2518 0.7718; 0.0001 0.4913 0.0167; 0.9979 0.5159 0.5195; 0.9928 0.7603 0.2658; 0.0148 0.7461 0.7722; 0.2616 0.9970 0.2544; 0.2430 0.0038 0.7612; 0.2462 0.2407 0.0154; 0.2465 0.2550 0.5169; 0.2443 0.4972 0.7656; 0.2555 0.7279 0.0237; 0.2303 0.7749 0.5071; 0.4998 0.9923 0.0165; 0.4893 0.0074 0.5154; 0.5130 0.2405 0.7659; 0.4896 0.4856 0.0058; 0.4994 0.7544 0.2670; 0.7562 0.0116 0.2730; 0.7625 0.0011 0.7729; 0.7401 0.2449 0.0198; 0.7415 0.2448 0.5304; 0.7569 0.5025 0.7680; 0.7514 0.7408 0.0214; 0.7370 0.7582 0.5124", "V": "0.2763 0.4959 0.2781; 0.5269 0.7466 0.7661; 0.7743 0.4997 0.2710", "O": "0.1444 0.1136 0.1492; 0.0925 0.1690 0.4063; 0.1433 0.1293 0.6394; 0.1127 0.1275 0.8862; 0.0872 0.3457 0.1170; 0.1703 0.4157 0.3801; 0.0936 0.3796 0.6343; 0.1490 0.3706 0.8840; 0.1797 0.5877 0.1630; 0.0791 0.6660 0.4134; 0.1599 0.6336 0.6474; 0.1015 0.6221 0.9067; 0.1147 0.8435 0.1378; 0.1408 0.9115 0.3899; 0.0853 0.8783 0.6332; 0.1756 0.8560 0.8787; 0.3898 0.1161 0.1363; 0.3449 0.1237 0.3966; 0.3925 0.1437 0.6408; 0.3558 0.0881 0.8984; 0.3350 0.3830 0.1362; 0.4016 0.3966 0.3735; 0.3407 0.3954 0.6302; 0.3967 0.3431 0.8897; 0.4237 0.6230 0.1361; 0.3301 0.6351 0.3782; 0.4165 0.6575 0.6758; 0.3395 0.5881 0.9079; 0.3563 0.8712 0.1283; 0.3919 0.8774 0.3829; 0.3330 0.9033 0.6193; 0.4345 0.8352 0.8759; 0.6413 0.0979 0.1338; 0.6079 0.1386 0.4040; 0.6430 0.1092 0.6452; 0.6068 0.1139 0.8914; 0.5924 0.3507 0.1054; 0.6811 0.3999 0.3682; 0.5992 0.3554 0.6266; 0.6537 0.3663 0.8712; 0.6820 0.5946 0.1613; 0.5899 0.6573 0.4058; 0.6601 0.6288 0.6508; 0.5973 0.6201 0.8935; 0.5974 0.8399 0.1155; 0.6405 0.8918 0.3812; 0.5774 0.8570 0.6336; 0.6732 0.8551 0.8709; 0.8816 0.1363 0.1485; 0.8520 0.1395 0.3958; 0.8930 0.1460 0.6436; 0.8555 0.1315 0.8929; 0.8391 0.3870 0.1421; 0.9254 0.4084 0.3674; 0.8448 0.3983 0.6215; 0.8996 0.3781 0.8863; 0.9202 0.6297 0.1351; 0.8345 0.6321 0.3780; 0.9037 0.6494 0.6337; 0.8547 0.6253 0.8889; 0.8451 0.8760 0.1347; 0.8963 0.8920 0.3767; 0.8283 0.9087 0.6085; 0.9125 0.8823 0.8615"}}, "notes_on_the_results": {"doubts": ["In LDA the band with the layers changing roles settled on another way than in r²SCAN+rVV10, so its top (86.9 meV per formula unit) isn't counted as this route's barrier.", "In PET-MAD the free path passes through a structure 25 meV per formula unit below both polar states. The barrier that is given counts from the start, and the climb out of that structure is larger."]}, "run_times": ["tighter r²SCAN+rVV10 relaxations of the phases in our DFT code, 12 runs (96 atoms): 63 to 111 s each on 8 vCPUs (AMD EPYC 9755, Intel Xeon 6975P-C).", "one route's r²SCAN+rVV10 relaxations and elastic bands in our DFT code, with starts and steps from PET-MAD, 3 runs (96 atoms): 1,503 to 1,685 s each on 4 vCPUs (AMD EPYC).", "one route's r²SCAN+rVV10 relaxations and elastic bands in our DFT code, with starts and steps from PET-MAD (96 atoms): 825 s on 16 vCPUs (AMD EPYC).", "a search for paths with PET-MAD, and its r²SCAN+rVV10 saddles in our DFT code, 2 runs (96 atoms): 1,016 to 1,779 s each on 16 vCPUs (AMD EPYC).", "r²SCAN+rVV10 single points in our DFT code, with a search for lower electronic states and Bader charges (96 atoms): 950 s on 16 vCPUs (AMD EPYC).", "the phases, bands and saddle relaxed again in r²SCAN, in our DFT code, with steps from PET-MAD (96 atoms): 3,338 s on 8 vCPUs (AMD EPYC 9755).", "tighter r²SCAN relaxations of the phases in our DFT code (96 atoms): 298 s on 8 vCPUs (AMD EPYC 9755).", "r²SCAN single points in our DFT code, with a search for lower electronic states (96 atoms): 1,259 s on 8 vCPUs (AMD EPYC 9755).", "the phases, bands and saddle relaxed again in PBEsol, in our DFT code, with steps from PET-MAD (96 atoms): 3,146 s on 8 vCPUs (AMD EPYC 9755).", "tighter PBEsol relaxations of the phases in our DFT code (96 atoms): 309 s on 8 vCPUs (AMD EPYC 9755).", "PBEsol single points in our DFT code, with a search for lower electronic states (96 atoms): 262 s on 8 vCPUs (AMD EPYC 9755).", "the phases, bands and saddle relaxed again in LDA, in our DFT code, with steps from PET-MAD (96 atoms): 3,437 s on 8 vCPUs (AMD EPYC 9755).", "tighter LDA relaxations of the phases in our DFT code (96 atoms): 175 s on 8 vCPUs (AMD EPYC 9755).", "LDA single points in our DFT code, with a search for lower electronic states (96 atoms): 274 s on 8 vCPUs (AMD EPYC 9755).", "HSE06 single points in our DFT code, with a search for lower electronic states, 3 runs (96 atoms): 81 to 101 s each on one H100.", "r²SCAN+rVV10 single points in our DFT code, with a search for lower electronic states and Berry phases (96 atoms): 1,901 s on 16 vCPUs (AMD EPYC).", "r²SCAN single points in our DFT code, with a search for lower electronic states and Berry phases (96 atoms): 4,266 s on 8 vCPUs (AMD EPYC 9755).", "PBEsol single points in our DFT code, with a search for lower electronic states and Berry phases (96 atoms): 1,038 s on 8 vCPUs (AMD EPYC 9755).", "LDA single points in our DFT code, with a search for lower electronic states and Berry phases (96 atoms): 764 s on 8 vCPUs (AMD EPYC 9755).", "one route's r²SCAN+rVV10 relaxations and elastic bands in our DFT code, with starts and steps from PET-MAD (96 atoms): 958 s on 8 vCPUs (AMD EPYC 9755).", "r²SCAN+rVV10 single points in our DFT code, with a search for lower electronic states (96 atoms): 251 s on 8 vCPUs (AMD EPYC 9755)."]}